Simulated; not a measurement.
{"formula": "ZnSnF4", "space_group": "P1", "property": "Bader charges", "method": {"name": "r²SCAN, with Bader's analysis of the density", "program": "our DFT code", "known_error": "In our tests on over 100 crystals, our DFT code's and VASP's mean charges of an element differed by 0.01 e in the median, and by about 0.3 e at most, in perchlorates, where our DFT code's match a calculation with all the electrons."}, "notes": ["A Bader charge is not an oxidation state: in a salt it's usually smaller, and in an alloy it also counts how the atoms share the space.", "Our own script averages the atoms' charges, and gives any maximum of the density on a bond between two like atoms of a non-metal or metalloid to those atoms.", "The values leave out spin–orbit coupling.", "The remaining notes are on the crystal's structure and ground state.", "The gap of a halide in r²SCAN is typically 25 to 35% too narrow, by our tests."], "caution": "The crystal's structure or ground state is in some doubt; see the notes after the results.", "values": {"mean_charges_e": {"Zn": 1.53, "Sn": 1.6, "F": -0.78}, "mean_basin_volumes_Å3": {"Zn": 8.8, "Sn": 22.5, "F": 14.0}}, "structure": {"cell": {"a": 4.977, "b": 5.552, "c": 7.033, "alpha": 108.06, "beta": 107.65, "gamma": 90.79}, "sites": [["Zn", "1a", 0, 0, 0], ["Zn", "1a", 0.4938, 0.5338, 0.9866], ["Sn", "1a", 0.2299, 0.5837, 0.3873], ["Sn", "1a", 0.7767, 0.1784, 0.5705], ["F", "1a", 0.0343, 0.9417, 0.7019], ["F", "1a", 0.1507, 0.4289, 0.7158], ["F", "1a", 0.261, 0.7843, 0.129], ["F", "1a", 0.3115, 0.3084, 0.1062], ["F", "1a", 0.6678, 0.7489, 0.8743], ["F", "1a", 0.7358, 0.2587, 0.8878], ["F", "1a", 0.8146, 0.6658, 0.273], ["F", "1a", 0.9926, 0.2081, 0.2996]], "relaxed_in": "r²SCAN", "starting_structure": "a calculated one from the Alexandria database"}, "ground_state": {"method": "r²SCAN", "program": "our DFT code", "energy_above_hull_meV_per_atom": 35, "magnetic_order": "none"}, "notes_on_the_results": {"notes": ["The remaining notes are on the crystal's structure and ground state.", "Another structure of this formula, one from Alexandria in space group P-1, lies 16 meV per atom below the crystal."]}, "run_times": {"this_property": ["Our DFT code, r²SCAN single point with Bader charges (12 atoms, 240 k-points): 18 s on 16 vCPUs (AMD EPYC)."]}}